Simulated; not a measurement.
{"formula": "CoMoSeO6", "space_group": "P2_12_12", "property": "infrared spectrum", "method": {"name": "r²SCAN+U+rVV10 (U = 2.3 eV on Co and 2.7 eV on Mo), from the harmonic vibrations at Γ and the Born charges, with those charges from Berry phases, and with the electronic permittivity in HSE06", "program": "dft", "known_error": "In our tests of r²SCAN on 200 measured infrared and Raman lines of 41 crystals, half of the frequencies were within 1.6% and nine in ten within 7%, soft ones worst, but no intensity was compared with a measurement; none of those tests was on a magnet."}, "notes": ["In our tests HSE06's electronic permittivity was 5% below the measured one in MnO, and 7 to 25% below PBEsol+U's in four oxides.", "By symmetry, the optical modes are 12A, seen in Raman spectra alone; and 11B1 + 14B2 + 14B3, seen in both Raman and infrared spectra.", "Only a few kinds of bond are examined in naming a mode's motion, so it may also stretch others.", "The lines are at their harmonic, transverse frequencies, and a negative one is imaginary. Stability away from Γ wasn't calculated. Intensities are areas, averaged over directions and for a mole of the formula as it's written. A relative one has the largest as 100, and is null where symmetry forbids the line. Brackets give the direction of the field that is absorbed. Only the main shares of the kinetic energy are given.", "The remaining notes are on the crystal's structure and ground state.", "In our tests on oxides, the gap in r²SCAN with a U missed measured ones by 0.5 eV on average, and was about as often too wide as too narrow.", "r²SCAN+U+rVV10 can choose the wrong magnetic order, or give one to a crystal that really has none."], "caution": "Some of these results are doubtful; see the notes after them.", "structure": {"cell": {"a": 4.942, "b": 5.094, "c": 8.712}, "sites": [["Co", "2a", 0, 0, 0.0267], ["Mo", "2b", 0, 0.5, 0.6807], ["Se", "2b", 0, 0.5, 0.2333], ["O", "4c", 0.1692, 0.2853, 0.5661], ["O", "4c", 0.2075, 0.6721, 0.1095], ["O", "4c", 0.2469, 0.1921, 0.2047]], "relaxed_in": "r²SCAN+U+rVV10 (U = 2.3 eV on Co and 2.7 eV on Mo)", "starting_structure": "a calculated one from the Open Quantum Materials Database"}, "values": {"infrared_active_lines": 39, "strongest_line_cm-1": null, "as_calculated_for_the_unstable_structure": {"strongest_line_cm-1": 654, "its_intensity_km_per_mol": 1012, "total_intensity_km_per_mol": 8879, "highest_polar_longitudinal_frequency_cm-1": 1008, "lines": [{"frequency_cm-1": -35, "symmetry": "B3 (∥ a)", "relative_intensity": 68, "raman_active": true, "kinetic_energy": "Se 52%, O 37%", "motion": "stretches Se–O"}, {"frequency_cm-1": 42, "symmetry": "B2 (∥ b)", "relative_intensity": 96, "raman_active": true, "kinetic_energy": "Se 67%, O 22%", "motion": "stretches Se–O"}, {"frequency_cm-1": 62, "symmetry": "B3 (∥ a)", "relative_intensity": 1, "raman_active": true, "kinetic_energy": "Mo 40%, O 30%, Se 16%"}, {"frequency_cm-1": 77, "symmetry": "B2 (∥ b)", "relative_intensity": 0, "raman_active": true, "kinetic_energy": "O 52%, Mo 22%"}, {"frequency_cm-1": 103, "symmetry": "A", "relative_intensity": null, "raman_active": true, "kinetic_energy": "O 42%, Mo 33%, Co 25%"}, {"frequency_cm-1": 107, "symmetry": "B2 (∥ b)", "relative_intensity": 1, "raman_active": true, "kinetic_energy": "O 47%, Mo 32%"}, {"frequency_cm-1": 112, "symmetry": "B3 (∥ a)", "relative_intensity": 2, "raman_active": true, "kinetic_energy": "O 54%, Mo 24%, Se 18%"}, {"frequency_cm-1": 125, "symmetry": "A", "relative_intensity": null, "raman_active": true, "kinetic_energy": "O 58%, Mo 36%"}, {"frequency_cm-1": 135, "symmetry": "B3 (∥ a)", "relative_intensity": 6, "raman_active": true, "kinetic_energy": "O 74%, Se 22%"}, {"frequency_cm-1": 136, "symmetry": "B2 (∥ b)", "relative_intensity": 23, "raman_active": true, "kinetic_energy": "O 69%, Mo 20%"}, {"frequency_cm-1": 152, "symmetry": "B1 (∥ c)", "relative_intensity": 3, "raman_active": true, "kinetic_energy": "Mo 38%, O 23%, Co 22%"}, {"frequency_cm-1": 168, "symmetry": "A", "relative_intensity": null, "raman_active": true, "kinetic_energy": "Co 59%, O 33%"}, {"frequency_cm-1": 171, "symmetry": "B3 (∥ a)", "relative_intensity": 0, "raman_active": true, "kinetic_energy": "O 42%, Co 39%, Mo 18%"}, {"frequency_cm-1": 191, "symmetry": "B3 (∥ a)", "relative_intensity": 7, "raman_active": true, "kinetic_energy": "O 73%, Co 22%"}, {"frequency_cm-1": 192, "symmetry": "B2 (∥ b)", "relative_intensity": 30, "raman_active": true, "kinetic_energy": "O 49%, Co 38%"}, {"frequency_cm-1": 198, "symmetry": "A", "relative_intensity": null, "raman_active": true, "kinetic_energy": "Se 70%, O 26%"}, {"frequency_cm-1": 202, "symmetry": "B2 (∥ b)", "relative_intensity": 4, "raman_active": true, "kinetic_energy": "Co 52%, O 20%, Mo 16%"}, {"frequency_cm-1": 203, "symmetry": "B1 (∥ c)", "relative_intensity": 1, "raman_active": true, "kinetic_energy": "O 90%"}, {"frequency_cm-1": 223, "symmetry": "B2 (∥ b)", "relative_intensity": 13, "raman_active": true, "kinetic_energy": "O 74%, Co 19%"}, {"frequency_cm-1": 236, "symmetry": "B3 (∥ a)", "relative_intensity": 36, "raman_active": true, "kinetic_energy": "Co 63%, O 31%"}, {"frequency_cm-1": 260, "symmetry": "B1 (∥ c)", "relative_intensity": 12, "raman_active": true, "kinetic_energy": "Co 50%, Se 25%, O 23%"}, {"frequency_cm-1": 288, "symmetry": "B3 (∥ a)", "relative_intensity": 2, "raman_active": true, "kinetic_energy": "O 40%, Se 38%, Co 18%"}, {"frequency_cm-1": 293, "symmetry": "A", "relative_intensity": null, "raman_active": true, "kinetic_energy": "O 94%"}, {"frequency_cm-1": 300, "symmetry": "B2 (∥ b)", "relative_intensity": 0, "raman_active": true, "kinetic_energy": "O 38%, Co 33%, Se 25%"}, {"frequency_cm-1": 310, "symmetry": "B3 (∥ a)", "relative_intensity": 7, "raman_active": true, "kinetic_energy": "O 81%"}, {"frequency_cm-1": 319, "symmetry": "A", "relative_intensity": null, "raman_active": true, "kinetic_energy": "O 92%"}, {"frequency_cm-1": 324, "symmetry": "B1 (∥ c)", "relative_intensity": 0, "raman_active": true, "kinetic_energy": "O 90%"}, {"frequency_cm-1": 330, "symmetry": "B2 (∥ b)", "relative_intensity": 0, "raman_active": true, "kinetic_energy": "O 95%"}, {"frequency_cm-1": 346, "symmetry": "B3 (∥ a)", "relative_intensity": 7, "raman_active": true, "kinetic_energy": "O 82%, Mo 15%"}, {"frequency_cm-1": 347, "symmetry": "B1 (∥ c)", "relative_intensity": 8, "raman_active": true, "kinetic_energy": "O 91%"}, {"frequency_cm-1": 351, "symmetry": "B2 (∥ b)", "relative_intensity": 22, "raman_active": true, "kinetic_energy": "O 82%"}, {"frequency_cm-1": 363, "symmetry": "A", "relative_intensity": null, "raman_active": true, "kinetic_energy": "O 94%"}, {"frequency_cm-1": 397, "symmetry": "B1 (∥ c)", "relative_intensity": 2, "raman_active": true, "kinetic_energy": "O 96%"}, {"frequency_cm-1": 400, "symmetry": "A", "relative_intensity": null, "raman_active": true, "kinetic_energy": "O 93%"}, {"frequency_cm-1": 411, "symmetry": "B1 (∥ c)", "relative_intensity": 2, "raman_active": true, "kinetic_energy": "O 89%"}, {"frequency_cm-1": 435, "symmetry": "B2 (∥ b)", "relative_intensity": 75, "raman_active": true, "kinetic_energy": "O 75%, Mo 19%"}, {"frequency_cm-1": 453, "symmetry": "B3 (∥ a)", "relative_intensity": 71, "raman_active": true, "kinetic_energy": "O 79%"}, {"frequency_cm-1": 515, "symmetry": "A", "relative_intensity": null, "raman_active": true, "kinetic_energy": "O 99%"}, {"frequency_cm-1": 541, "symmetry": "B1 (∥ c)", "relative_intensity": 0, "raman_active": true, "kinetic_energy": "O 100%"}, {"frequency_cm-1": 623, "symmetry": "B2 (∥ b)", "relative_intensity": 7, "raman_active": true, "kinetic_energy": "O 80%", "motion": "stretches Mo–O and Se–O"}, {"frequency_cm-1": 645, "symmetry": "B3 (∥ a)", "relative_intensity": 31, "raman_active": true, "kinetic_energy": "O 83%", "motion": "stretches Mo–O"}, {"frequency_cm-1": 654, "symmetry": "B1 (∥ c)", "relative_intensity": 100, "raman_active": true, "kinetic_energy": "O 86%", "motion": "stretches Se–O and Mo–O"}, {"frequency_cm-1": 672, "symmetry": "B3 (∥ a)", "relative_intensity": 76, "raman_active": true, "kinetic_energy": "O 84%", "motion": "stretches Se–O"}, {"frequency_cm-1": 694, "symmetry": "B2 (∥ b)", "relative_intensity": 59, "raman_active": true, "kinetic_energy": "O 87%", "motion": "stretches Se–O"}, {"frequency_cm-1": 743, "symmetry": "A", "relative_intensity": null, "raman_active": true, "kinetic_energy": "O 88%", "motion": "stretches Se–O"}, {"frequency_cm-1": 782, "symmetry": "A", "relative_intensity": null, "raman_active": true, "kinetic_energy": "O 93%", "motion": "stretches Mo–O and Se–O"}, {"frequency_cm-1": 791, "symmetry": "B1 (∥ c)", "relative_intensity": 2, "raman_active": true, "kinetic_energy": "O 92%", "motion": "stretches Se–O"}, {"frequency_cm-1": 934, "symmetry": "B2 (∥ b)", "relative_intensity": 50, "raman_active": true, "kinetic_energy": "O 81%, Mo 19%", "motion": "stretches Mo–O"}, {"frequency_cm-1": 941, "symmetry": "B3 (∥ a)", "relative_intensity": 29, "raman_active": true, "kinetic_energy": "O 81%, Mo 19%", "motion": "stretches Mo–O"}, {"frequency_cm-1": 989, "symmetry": "B1 (∥ c)", "relative_intensity": 22, "raman_active": true, "kinetic_energy": "O 92%", "motion": "stretches Mo–O"}, {"frequency_cm-1": 996, "symmetry": "A", "relative_intensity": null, "raman_active": true, "kinetic_energy": "O 89%", "motion": "stretches Mo–O"}]}}, "ground_state": {"method": "r²SCAN+U+rVV10", "program": "dft", "energy_above_hull_meV_per_atom": 45, "magnetic_order": "antiferromagnetic"}, "notes_on_the_results": {"notes": ["The second strongest line, at 42 cm⁻¹, is 96% as strong as the strongest, so a small error could make them change places. No line or strength counts as a value, since the structure is unstable.", "The Born charges, as means over directions and each element's atoms, are 2.39 for Co, 5.12 for Mo, 4.51 for Se and −2.00 for O. A line's dipole needn't follow from the mean Born charges, since their principal values run from 4.27 to 6.30 for Mo, from 2.40 to 7.10 for Se and from −5.72 to −0.63 for O.", "An imaginary frequency means that in r²SCAN+U+rVV10 the crystal would distort along that vibration. Moving the atoms along the vibration at 35i cm⁻¹ would lower the space group to P2_1."]}, "run_times": {"this_property": ["r²SCAN+U+rVV10 finite-difference Γ-point phonons with their ground state (18 atoms, 48 k-points, spin-polarised): 17 min on 16 vCPUs (Intel Xeon).", "r²SCAN+U+rVV10 single point with Berry-phase polarisation, 28 runs (18 atoms, 75 k-points, spin-polarised): 11 to 43 s each on 16 vCPUs, summing to 11 min.", "HSE06 single point (18 atoms, 18 k-points, spin-polarised): 2.4 min on 16 vCPUs (Intel Xeon).", "HSE06 DFPT permittivity and Born charges with their ground state (18 atoms, 18 k-points, further k-points of its own for the field's response, spin-polarised): 4.2 min on 16 vCPUs (AMD EPYC).", "Together these used 9.3 vCPU-hours."]}}